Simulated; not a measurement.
{"material": "Pmc2₁ ScAlN₂(100) on I4₁/amd Mo₂N(101)", "what": "A dielectric film's permittivity, and the inverse capacitance of its ideal interface, calculated in r²SCAN+rVV10", "check_against_measurements": "The interface capacitance from this method failed its check against measurements, so it is only an ideal, abrupt interface's and shouldn't be taken for a real device's. On six measured capacitors it did worse than guessing, being about 60 m²/F too low for two of amorphous Al₂O₃, for which sapphire stood in, and from 7 too low to 9 too high for the others. The permittivities were far better than guessing, but also missed the bars that were set beforehand: the static one through a few crystals with soft modes, and the electronic one narrowly.", "cell": {"method": "Both lattices are from r²SCAN+rVV10 in VASP, and the electrode is strained to fit the film. This is the pair's smallest fit, whose faces needn't be those that would grow. The learned potential PET-MAD, with D3's dispersion, relaxed 96 placings and chose the endings and how the two lie. r²SCAN+rVV10 in our DFT code then relaxed the stack to 0.01 eV/Å, within any symmetry that it nearly had, and with the electrode's last 3 Å held where that potential left it. The DFT runs have no spin. It wasn't searched for unstable modes, and nothing tests whether the two would react.", "film": {"bulk_lattice_lengths_A": [3.322, 5.916, 4.934], "atoms": 112, "thickness_between_outer_atoms_A": 21.9, "plane_at_the_interface_before_relaxing": "4 Al and 4 N"}, "electrode": {"bulk_lattice_lengths_A": [4.255, 4.255, 7.913], "atoms": 54, "thickness_between_outer_atoms_A": 10.1, "plane_at_the_interface_before_relaxing": "3 Mo", "strain_in_the_plane": "+3.6% and −1.8%"}, "shortest_distance_across": "1.95 Å, from the electrode's Mo to the film's N"}, "warnings": ["The film is one ordered cell that stands in for an alloy, and its face is named on that cell's axes."], "with_frozen_ions": {"method": "r²SCAN+rVV10, with electrons and then holes drawn in by a charged sheet over the film. The ions are frozen.", "program": "our DFT code", "no_value": "The gate changed the filling of the film's own levels by more than our limit, which is 2% of the added carriers, with both electrons and holes. That says nothing of a real stack's leakage, since this functional's gaps are too narrow and the levels may belong to the film's cut faces."}, "bulk_crystal": {"method": "The dielectric response of the film's bulk crystal in r²SCAN+rVV10, along the film's normal, at 0 K and in a fixed cell", "program": "our DFT code", "known_error": "Against measurements, the electronic value was 5% too high on average (41 crystals). The static one was a median of 5% off (43), but up to 60% too high where a mode is soft, and over three times too high in rutile.", "pressure_at_this_lattice_GPa": -0.7, "static_permittivity": 10.5, "electronic_permittivity": 5.41}, "structure": {"about": "As relaxed above. The first 112 atoms are the film's.", "cell_in_the_plane_A": [[4.934, 0.0], [0.0, 11.831]], "symbols": "Sc Sc N N Al Al N N Sc Sc N N Al Al N N Sc Sc N N Al Al N N Sc Sc N N Al Al N N Sc Sc N N Al Al N N Sc Sc N N Al Al N N Sc Sc N N Al Al N N Sc Sc N N Al Al N N Sc Sc N N Al Al N N Sc Sc N N Al Al N N Sc Sc N N Al Al N N Sc Sc N N Al Al N N Sc Sc N N Al Al N N Sc Sc N N Al Al N N Mo N N Mo Mo Mo Mo N N Mo Mo Mo Mo N N Mo Mo Mo Mo N N Mo Mo Mo Mo N N Mo Mo Mo Mo N N Mo Mo Mo Mo N N Mo Mo Mo Mo N N Mo Mo Mo Mo N N Mo Mo Mo", "positions_A": "5.20 5.00 39.20; 2.73 1.10 39.20; 2.35 5.04 39.06; 4.82 1.05 39.06; 2.81 4.02 37.54; 0.35 2.08 37.53; 4.70 3.88 37.59; 2.24 2.22 37.58; 5.20 4.98 35.90; 2.74 1.13 35.89; 2.43 4.92 35.86; 4.90 1.18 35.85; 2.84 4.00 34.22; 0.38 2.11 34.22; 4.73 3.89 34.23; 2.26 2.22 34.23; 5.22 4.99 32.57; 2.75 1.14 32.56; 2.44 4.94 32.57; 4.91 1.19 32.56; 2.85 4.01 30.91; 0.38 2.12 30.91; 4.73 3.90 30.91; 2.26 2.23 30.91; 5.22 5.00 29.26; 2.76 1.15 29.25; 2.45 4.95 29.26; 4.91 1.19 29.24; 2.85 4.03 27.61; 0.38 2.14 27.59; 4.73 3.91 27.60; 2.27 2.25 27.59; 5.22 5.02 25.95; 2.76 1.17 25.93; 2.45 4.97 25.96; 4.92 1.21 25.93; 2.85 4.05 24.31; 0.39 2.16 24.29; 4.73 3.94 24.29; 2.27 2.27 24.27; 5.21 5.05 22.63; 2.76 1.19 22.61; 2.44 4.99 22.68; 4.92 1.24 22.63; 2.83 4.05 21.05; 0.39 2.20 21.00; 4.72 3.97 20.97; 2.28 2.27 20.93; 5.11 5.09 19.27; 2.79 1.25 19.21; 2.35 5.05 19.52; 4.94 1.27 19.36; 2.62 4.30 17.84; 0.44 2.18 17.78; 4.53 3.89 17.63; 2.25 2.45 17.59; 5.20 10.90 39.19; 2.73 7.02 39.18; 2.35 10.95 39.04; 4.82 6.98 39.04; 2.81 9.93 37.51; 0.35 8.00 37.51; 4.70 9.80 37.56; 2.24 8.13 37.56; 5.20 10.90 35.88; 2.74 7.04 35.87; 2.43 10.84 35.84; 4.90 7.10 35.83; 2.84 9.91 34.19; 0.38 8.03 34.19; 4.73 9.81 34.21; 2.26 8.13 34.20; 5.22 10.90 32.55; 2.75 7.05 32.54; 2.44 10.85 32.54; 4.91 7.10 32.53; 2.85 9.92 30.88; 0.38 8.04 30.87; 4.73 9.81 30.88; 2.26 8.15 30.87; 5.22 10.91 29.23; 2.75 7.07 29.21; 2.45 10.86 29.22; 4.91 7.11 29.21; 2.85 9.94 27.56; 0.38 8.05 27.55; 4.73 9.83 27.56; 2.27 8.16 27.54; 5.22 10.93 25.91; 2.75 7.09 25.88; 2.45 10.88 25.91; 4.91 7.13 25.88; 2.85 9.96 24.24; 0.38 8.07 24.23; 4.73 9.85 24.24; 2.26 8.18 24.21; 5.22 10.96 22.60; 2.74 7.11 22.53; 2.44 10.90 22.59; 4.90 7.17 22.56; 2.84 9.98 20.94; 0.36 8.12 20.92; 4.73 9.90 20.92; 2.24 8.22 20.85; 0.29 10.99 19.26; 2.67 7.10 19.16; 2.43 10.93 19.28; 4.83 7.18 19.32; 2.77 9.92 17.73; 5.16 7.83 17.55; 4.66 9.69 17.76; 2.16 8.14 17.32; 1.70 8.78 6.22; 2.53 6.79 6.00; 0.03 8.01 6.90; 0.92 6.06 7.04; 3.36 7.19 7.86; 1.08 8.53 8.73; 0.37 5.81 9.70; 4.36 7.74 9.73; 1.98 8.89 10.65; 2.67 6.87 10.60; 0.30 8.03 11.64; 4.65 5.45 12.47; 2.27 6.65 13.37; 1.33 8.62 13.42; 0.72 5.85 14.53; 4.62 7.72 14.40; 2.18 9.06 15.29; 2.21 6.45 16.07; 0.06 0.89 6.22; 0.89 10.73 6.00; 3.32 0.13 6.90; 4.21 10.00 7.04; 1.72 11.14 7.86; 4.37 0.65 8.73; 3.66 9.76 9.70; 2.70 11.69 9.72; 0.32 1.02 10.68; 1.03 10.81 10.61; 3.55 0.13 11.63; 3.01 9.39 12.47; 0.65 10.62 13.24; 4.52 0.69 13.40; 3.93 9.82 14.31; 2.85 11.71 14.39; 0.50 1.06 15.12; 4.94 10.36 15.95; 3.35 4.83 6.22; 4.18 2.85 6.00; 1.67 4.07 6.90; 2.57 2.11 7.04; 0.08 3.25 7.86; 2.73 4.59 8.73; 2.00 1.88 9.67; 1.05 3.79 9.68; 3.63 4.97 10.66; 4.31 2.93 10.61; 1.90 4.15 11.62; 1.30 1.53 12.49; 3.87 2.80 13.32; 2.95 4.65 13.30; 2.29 1.97 14.57; 1.25 3.82 14.30; 4.47 5.24 16.06; 3.66 2.71 15.97"}, "notes_on_the_results": {"warnings": ["At the interface, 1 Mo of the electrode's atoms lost at least half of their bonds within it."]}, "run_times": ["structure search with the learned potential PET-MAD and D3 (166 atoms): 627 s on 16 vCPUs (AMD EPYC).", "r²SCAN+rVV10 relaxation of the stack in our DFT code (166 atoms): 729 s on 32 vCPUs (AMD EPYC).", "r²SCAN+rVV10 gating of the stack in our DFT code, with no result: 701 s on 16 vCPUs (AMD EPYC).", "r²SCAN+rVV10 gating of the stack with frozen ions in our DFT code (166 atoms): 702 s on 16 vCPUs (AMD EPYC).", "r²SCAN+rVV10 dielectric response of the bulk crystal in our DFT code (8 atoms): 21 s on 16 vCPUs (AMD EPYC)."]}